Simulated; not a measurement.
{"material": "Im-3m V(100) on Cmcm CrB(010)", "family": "joints between two conductors", "design": {"substrate": "CrB", "film": "V", "fit": 1}, "method": "One abrupt interface between two stoichiometric slabs in vacuum, at 0 K, with the film strained to the substrate. Indices are on the axes of each space group's standard setting. Each crystal was relaxed beforehand in r²SCAN+rVV10 in VASP. The learned potential PET-MAD ranked its faces and endings, and with D3 chose the arrangement, and but for magnetic metals and some other magnets set the film's thinning and inner displacements and each slab's far face, which DFT holds as they are. r²SCAN+rVV10 in our DFT code (PAW, 480 eV, dipole correction) relaxed up to 6 Å on each side of the interface, and the same atoms of each slab alone, for up to three pairs of endings. The values are those of the pair with the highest work of separation less the cost of its two cuts, which is the potential's less what the bare slabs gain in DFT.", "check_against_measurements": {"summary": "The works were compared with published values for 30 pairs. The 6 pairs of solid elements, whose values rest on estimated surface energies, were 0.27 J/m² off (root mean square), but the 24 of a metal on a carbide, nitride or boride, mostly measured as liquid drops and then raised by 28% (the median by which the solid metals' calculated surface energies exceed their liquids' measured surface tensions), were 1.3 J/m² too high on average, and their differences hardly beat predicting none (1.15 against 1.26 J/m²). The work functions of 41 faces, nearly all of elements, were 0.31 eV off, and 0.11 eV too low on average. Works between other compounds, and the distance, are unchecked. About a fifth of the library was added after this comparison: most of its magnets, ordered alloys and semimetals, every crystal of over 24 atoms, and those with Pr, Nd or a noble gas.", "properties": {"work of separation": {"bar": "missed, with an error in a change of 1.18 J/m², against a bar of 0.45 and 1.44 for predicting no change", "least_change_taken_as_resolved": "1.45 J/m²"}, "contact potential": {"bar": "missed, with an error in a change of 0.41 eV, against a bar of 0.30 and 0.82 for predicting no change", "least_change_taken_as_resolved": "0.45 eV"}}}, "warnings": ["V is taken to have no magnetic order, and so has no spin here, whether or not r²SCAN would give it a moment.", "Nothing tests how far the two crystals would react in time, or whether this interface could be grown. Other faces, endings or oxygen contents can give very different values."], "substrate": {"formula": "CrB", "space_group": "Cmcm", "lattice_lengths_A": [2.905, 7.79, 2.899], "face": "(010)", "cells_in_the_ending": 1, "outer_planes_before_relaxing": "Cr, B at 0.6 Å, B at 1.6 Å, Cr at 2.3 Å", "on_the_relaxed_bare_face": "each element's outermost atom lies at a depth of 0.0 Å for Cr and 0.4 Å for B", "bare_work_function_eV": 4.26}, "film": {"formula": "V", "space_group": "Im-3m", "lattice_lengths_A": [2.979, 2.979, 2.979], "face": "(100)", "cells_in_the_ending": 1, "outer_planes_before_relaxing": "V, V at 1.5 Å, V at 3.0 Å", "note": "The lattice lengths are the unstrained crystal's, and the bare levels the strained film's.", "bare_work_function_eV": 4.08}, "fit": "1 cell of V(100) on 1 of CrB(010), with [010] along [001], in 8.4 Å² and 20 atoms; the film is strained by −2.5% and −2.7% in the plane and +2.7% along its normal", "values": {"work_of_separation_J_per_m2": 7.41, "shortest_distance_across_A": 2.26, "contact_potential_eV": -0.17}, "standard_errors": {}, "definitions": {"work_of_separation_J_per_m2": "The energy to part the interface into two relaxed slabs, with the film still strained.", "shortest_distance_across_A": "The shortest distance between an atom of the substrate and one of the film.", "contact_potential_eV": "The film's work function less the substrate's, on the bare faces that join."}, "search": ["the learned potential PET-MAD, with D3's dispersion, relaxed 32 placings of 2 pairs of endings, and has a work of separation of 7.87 J/m² for this one", "CrB ends, before relaxing and in one cell of its face, in Cr, B at 0.6 Å, B at 1.6 Å, Cr at 2.3 Å"], "other_endings": [], "bonding": "shortest distance across 2.26 Å (V–B, the film's atom first); contacts within 1.17 times their covalent radii and 0.7 Å of both atoms' shortest: V–B 11.9 per nm² at 2.26 Å, V–Cr 59.4 per nm² at 2.60–3.07 Å", "structure": {"cell_A": [[2.899, 0.0, 0.0], [0.0, 2.905, 0.0], [0.0, 0.0, 35.84]], "symbols": "Cr B B Cr Cr B B Cr Cr B B Cr V V V V V V V V", "substrate_atoms": 12, "positions_from_the_learned_potential_A": [[2.17, 2.9, 6.92], [0.73, 1.45, 7.35], [2.17, 1.45, 8.43], [0.73, 0.0, 9.08], [2.17, 1.45, 10.68], [0.72, 0.0, 11.31], [2.17, 0.0, 12.32], [0.72, 1.45, 12.94], [2.18, 0.0, 14.55], [0.72, 1.45, 15.18], [2.17, 1.45, 16.17], [0.73, 0.0, 16.84], [0.71, 2.89, 28.92], [2.17, 1.44, 27.53], [0.72, 2.9, 26.0], [2.17, 1.45, 24.44], [0.72, 2.9, 22.94], [2.17, 1.45, 21.43], [0.73, 0.0, 19.88], [2.17, 1.45, 18.42]], "relaxed_positions_A": [[2.17, 2.9, 6.92], [0.73, 1.45, 7.35], [2.17, 1.45, 8.43], [0.73, 0.0, 9.08], [2.17, 1.45, 10.68], [0.72, 0.0, 11.31], [2.17, 0.0, 12.32], [0.72, 1.45, 12.95], [2.17, -0.0, 14.57], [0.72, 1.45, 15.21], [2.17, 1.45, 16.22], [0.72, -0.0, 16.88], [0.72, 2.9, 28.99], [2.17, 1.45, 27.59], [0.72, 2.9, 26.07], [2.17, 1.45, 24.51], [0.72, 2.9, 23.01], [2.17, 1.45, 21.48], [0.72, -0.0, 19.96], [2.17, 1.45, 18.47]], "largest_force_eV_per_A": 0.064}, "run_times": ["structure search with the learned potential PET-MAD and D3 (20 atoms): 78 s on 16 vCPUs (Intel Xeon).", "r²SCAN+rVV10 relaxation of a slab in our DFT code, 3 runs (8 to 20 atoms): 15 to 43 s each on 16 vCPUs (AMD EPYC).", "r²SCAN+rVV10 single point of a slab in our DFT code, 3 runs (8 to 20 atoms): 11 to 25 s each on 16 vCPUs (AMD EPYC, Intel Xeon)."]}